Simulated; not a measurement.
{"formula": "Ba4Bi2S", "space_group": "C2/m", "property": "refractive index and optical absorption", "method": {"name": "r²SCAN+rVV10 by independent particles, moved to HSE06's gap, without excitons, local fields, phonons or spin–orbit coupling", "program": "dft", "known_error": "In our test on PbTe, whose gap spin–orbit coupling nearly closes, this method falsely made it a solar cell of 28% efficiency."}, "notes": ["If p, d or f levels of Bi form a band edge, spin–orbit coupling mixes them, which can brighten a weak or forbidden transition, though not one that parity forbids, and can shrink the spread between polarisations.", "The onsets share the error of HSE06's gap. In our tests on 56 compounds of Tl, Pb or Bi, HSE06 without spin–orbit coupling missed the measured gap by 0.5 eV on average, and was usually too wide.", "Coordinates of k are in the reciprocal axes of the conventional cell.", "The remaining notes are on the crystal's structure and ground state.", "The ground state's two gaps alone don't show whether spin–orbit coupling has inverted the bands.", "Without spin–orbit coupling, the gap in r²SCAN+rVV10 of a compound of Pb, Bi or Po can be far wider than the real one, as it is in PbTe and Bi₂Te₃.", "With spin–orbit coupling a gap in r²SCAN+rVV10 is usually too narrow, unless the bands are inverted, so it needn't be nearer the real one than the gap without."], "caution": "Some of these results are doubtful; see the notes after them.", "values": {"refractive_index_at_long_wavelengths": 3.12, "electronic_permittivity": 9.76, "refractive_index_at_589_nm": 3.3, "refractive_index_at_589_nm_by_polarisation": {"along b": 3.0, "at 51° from c": 3.43, "at 26° from a": 3.54}, "birefringence_at_long_wavelengths": 0.362, "birefringence_at_589_nm": 0.538, "abbe_number": null, "onset_of_direct_absorption_at_1_per_μm_eV": 0.96, "onset_above_band_gap_eV": 0.19, "onset_of_direct_absorption_at_10_per_μm_eV": 1.38, "direct_absorption_at_589_nm_per_μm": 18, "efficiency_of_an_ideal_solar_cell_0.5_μm_thick_by_direct_absorption_percent": 22.3}, "structure": {"cell": {"a": 13.79, "b": 4.846, "c": 9.322, "beta": 114.98}, "sites": [["Ba", "4i", 0.0767, 0, 0.3762], ["Ba", "4i", 0.3384, 0, 0.9333], ["Bi", "4i", 0.3429, 0, 0.3142], ["S", "2a", 0, 0, 0]], "relaxed_in": "r²SCAN+rVV10", "starting_structure": "a calculated one from the Alexandria database"}, "ground_state": {"method": "r²SCAN+rVV10", "program": "dft", "energy_above_hull_meV_per_atom": 93, "magnetic_order": "none"}, "notes_on_the_results": {"notes": ["Spin–orbit coupling takes much of HSE06's least direct gap, so this spectrum, which lacks it, may be far from the real one.", "Every transition is moved up by 0.28 eV, which makes the least direct gap 0.87 eV, as in HSE06. The band gap in HSE06 is 0.77 eV, and without phonons nothing is absorbed between the two.", "The transition across r²SCAN+rVV10's least direct gap, at the zone-boundary point k = (1, 0, 0), is weak: its Kane energy 2|p|²/m is 0.42 eV, as a mean over polarisations. The first transition at that point whose mean Kane energy is 1 eV or more lies 2.53 eV higher.", "Some polarisation reaches 1 per μm at 0.90 eV, and at 1.30 eV all of them do, a spread of 0.41 eV. The first polarisation lies along b and the last at 30° from a, 90° apart.", "Up to 8 eV, the mean ε₂, smoothed by 0.1 eV, has peaks of 10 at 3.1 eV and 9.3 at 4.5 eV.", "Light of 589 nm lies above the direct gap, so the index there is the real part of a complex one, which we haven't tested and which can change fast with the wavelength. The mean index rises by 0.2768 from 656 to 486 nm, for an Abbe number of 8.3, which doesn't count, since the crystal absorbs at or near those wavelengths.", "Sunlight (AM1.5G) offers 56.3 mA/cm² above the band gap of 0.77 eV, of which a film 500 nm thick on a mirror, with no reflection at its front, absorbs 49.7 by direct transitions. With only the radiative loss of a perfect absorber with that gap, a film's efficiency would be 22.3%.", "Spin–orbit coupling, which is left out, narrows the least direct gap by 0.43 eV, and may move the onsets by as much. A solar cell's efficiency could be far from this one.", "Spin–orbit coupling may invert these bands, which would make this spectrum's edge false."]}, "run_times": {"this_property": ["HSE06 single point with band energies (7 atoms, 72 k-points, bands at 4 k-points): 23 s on 16 vCPUs (AMD EPYC).", "r²SCAN+rVV10 single point with independent-particle optics (7 atoms, 120 k-points, 60-point k-mesh for the optics, 106 bands, k·p interpolation between the k-points): 78 s on 4 vCPUs (AMD EPYC).", "r²SCAN+rVV10 single point with independent-particle optics (7 atoms, 120 k-points, 1 k-point for the optics, 33 empty bands): 33 s on 4 vCPUs (AMD EPYC).", "Together these used 14 vCPU-minutes."]}}